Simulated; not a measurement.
{"formula": "MoB2", "space_group": "P6/mmm", "property": "phonon spectrum", "method": {"name": "harmonic phonons by finite displacements in r²SCAN", "program": "Our DFT code for the forces and phonopy 4.13 for the interpolation, with our own scripts for the force constants and sums", "known_error": "In our tests of r²SCAN, 11 of 136 crystals with a measured structure had an imaginary mode, and in 7 crystals whose lowest mode was at 20i to 73i cm⁻¹, VASP's lay within 9 cm⁻¹ of it."}, "notes": ["The force constants are from frozen waves at 12 distinct wavevectors, on a superlattice that is at least 12 Å across.", "The electrons are smeared by 0.15 eV, which weakens any anomaly that comes from the Fermi surface.", "The zone's boundary is listed only where a wave doubles the cell.", "In a metal an imaginary mode can depend on the functional: in our test on a compound without moments, one of about 70i cm⁻¹ in r²SCAN was a real 75 in PBEsol.", "The k-points can move a metal's low modes far: in our tests a denser mesh raised one by half in one metal, and made a large imaginary one real in another.", "The dispersion's lines are in the reciprocal axes of the conventional cell, and run from Γ up to the wave that doubles the primitive cell. A point with * is interpolated, which is least sure for the lowest branches, and can make a real mode imaginary.", "A negative frequency is an imaginary one.", "Wavevectors q are in the reciprocal axes of the conventional cell.", "The remaining notes are on the crystal's structure and ground state.", "A real form can lie above another if it is made at high pressure or temperature. DFT can also misrank two forms, as r²SCAN puts rutile above anatase, and hcp Co above bcc."], "caution": "Some of these results are doubtful; see the notes after them.", "structure": {"cell": {"a": 3.017, "c": 3.324}, "sites": [["Mo", "1a", 0, 0, 0], ["B", "2d", "1/3", "2/3", 0.5]], "relaxed_in": "r²SCAN", "starting_structure": "a calculated one from the Materials Project"}, "values": {"has_imaginary_modes": true, "most_imaginary_frequency_cm-1": -119, "most_imaginary_at": "q = (1/4, 1/4, 1/2)", "highest_frequency_cm-1": 892, "optical_frequencies_at_gamma_cm-1": [283, 283, 432, 533, 859, 859], "frequencies_at_zone_boundary_cm-1": {"L": [-112, -110, -27, 422, 478, 554, 737, 759, 849], "A": [-92, -92, 101, 387, 387, 416, 566, 821, 821], "M": [81, 116, 154, 414, 469, 482, 702, 794, 822]}, "dispersion_cm-1": {"(ζ, 0, 0)": {"ζ = 0": [0, 0, 0, 283, 283, 432, 533, 858, 858], "ζ = 1/8*": [61, 86, 137, 312, 367, 435, 521, 847, 850], "ζ = 1/4": [97, 138, 184, 381, 441, 493, 526, 824, 833], "ζ = 3/8*": [111, 141, 153, 430, 445, 479, 653, 804, 823], "ζ = 1/2": [81, 116, 154, 414, 469, 482, 702, 794, 822]}, "(ζ, ζ, 0)": {"ζ = 0": [0, 0, 0, 283, 283, 432, 533, 858, 858], "ζ = 1/6*": [94, 162, 170, 424, 445, 480, 561, 809, 842], "ζ = 1/4": [59, 107, 172, 445, 450, 510, 679, 777, 869], "ζ = 1/3*": [-52, 130, 130, 441, 441, 539, 741, 741, 892], "ζ = 1/2": [81, 116, 154, 414, 469, 482, 702, 794, 822]}, "(0, 0, ζ)": {"ζ = 0": [0, 0, 0, 283, 283, 432, 533, 858, 858], "ζ = 1/8*": [49, 49, 84, 299, 299, 443, 524, 854, 854], "ζ = 1/4": [40, 40, 120, 338, 338, 486, 493, 842, 842], "ζ = 3/8*": [-69, -69, 111, 374, 374, 443, 542, 827, 827], "ζ = 1/2": [-92, -92, 101, 387, 387, 416, 566, 821, 821]}}, "density_of_states": {"bin_width_cm-1": 50, "percent_of_modes": [2, 8, 10, 5, 0, 0, 1, 3, 9, 15, 9, 2, 2, 3, 2, 4, 15, 3], "percent_imaginary": 7.7}, "mean_frequency_cm-1": null, "zero_point_energy_meV_per_atom": null, "vibrational_entropy_J_per_K_mol_atoms": null, "isochoric_heat_capacity_J_per_K_mol_atoms": null}, "ground_state": {"method": "r²SCAN", "program": "our DFT code", "energy_above_hull_meV_per_atom": 178, "magnetic_order": "none"}, "notes_on_the_results": {"notes": ["The imaginary modes weren't calculated again with more k-points, although too few can make one where the bands are steep.", "There are imaginary modes at 7 of the 12 wavevectors that were calculated. The lowest calculated mode is 119i cm⁻¹ at q = (1/4, 1/4, 1/2). It has 98% of its kinetic energy on Mo, and moves the atoms mostly along c. Mo moves furthest. So the crystal, as calculated, would distort at 0 K, unless zero-point motion prevents it. Heat can make such a structure stable, which harmonic phonons can't show.", "The sums over the modes don't count as values, since they need every mode to be real. With every imaginary mode, which is 7.7% of all, taken as a real one of the same size, the sums over the zone give a mean frequency of 440 cm⁻¹, a zero-point energy of 81.8 meV per atom, and at 298 K an entropy of 19.8 and a heat capacity of 16.8 J/(K·mol of atoms). The lowest gap in the spectrum runs from 184 to 283 cm⁻¹.", "The remaining notes are on the crystal's structure and ground state.", "The crystal lies 178 meV per atom above another structure of this formula, one from the Materials Project in space group R-3m."]}, "run_times": {"this_property": ["Our DFT code, r²SCAN single point (3 atoms, 20×20×20 k-mesh): 5 s on 4 vCPUs (AMD EPYC).", "Our DFT code, r²SCAN single point, 26 runs: from 11 s (6 atoms, 4,000 k-points) to 38 s (12 atoms, 2,000 k-points) on 16 vCPUs (AMD EPYC), summing to 12 min.", "phonopy, phonon spectrum and thermal properties from given force constants (3 atoms): 2 s on 4 vCPUs (AMD EPYC).", "phonopy, phonon density of states from given force constants (3 atoms): 2 s on 4 vCPUs (AMD EPYC).", "phonopy, phonon dispersion from given force constants (3 atoms): 2 s on 4 vCPUs (AMD EPYC).", "Together these used 3.1 vCPU-hours."]}}